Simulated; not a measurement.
{"formula": "SrCaO2", "space_group": "I4_1/amd", "property": "point defect", "of": {"defect": "Ca on Sr's site"}, "method": {"name": "r²SCAN supercell at one k-point, searched from several starting structures in PBEsol, corrected for its size, and set against HSE06's band edges", "program": "VASP 6.6.1, with our DFT code for the band edges and the permittivity, and pydefect 0.10.1 for the correction"}, "notes": ["Charges from +2 to −2 were calculated, in a supercell of 64 atoms whose images lie 10.0 Å apart. There, at one mean-value k-point, away from Γ, VASP relaxed 17 defect structures with PBEsol, and then, with r²SCAN, the best at each charge that the defect held. A relaxation stops, often at its first step in the second functional, once it is predicted to gain under 4 meV more in the first or 8 meV in the second, and that gain is counted. One that runs out of steps may have up to 50 meV left. The size correction (after Kumagai and Oba) uses a static permittivity of 16 to 22 by axis.", "O₂ is taken as no richer than at 1000 K and 1 bar, and all else is at 0 K.", "An electron that might trap itself beside it wasn't sought. Only the nearest neighbours are listed, so longer bonds may be left out. HSE06 often makes so wide a gap too narrow, by a few tenths of an eV or, in the widest, by over 2 eV, so levels may lie further from one edge or both than is given, and one just inside the true gap may be missed. The edges' error also passes into the formation energies of charged states, and of those with a shallow or localised carrier.", "The remaining notes are on the crystal's structure and ground state.", "The gap in r²SCAN is typically 20 to 30% too narrow, by our tests."], "caution": "Some of these results are doubtful; see the notes after them.", "values": {"host_band_gap_eV": 5.02, "stable_charges": [0], "transition_levels": [], "formation_energy_with_fermi_level_at_valence_band_top_eV": {"0": 0.0}, "formation_energy_with_fermi_level_in_mid_gap_eV": 0.0, "growth_for_these_energies": {"favours_the_defect": "most", "chemical_potentials_from_elements_at_0_K_eV": {"Ca": -5.34, "Sr": -4.85}, "in_equilibrium_with": ["the phases into which the crystal would decompose, in its place", "solid CaO from the Materials Project", "solid SrO from the Materials Project"]}}, "structure": {"origin_choice": 2, "cell": {"a": 5, "c": 9.926}, "sites": [["Sr", "4a", 0, 0.75, 0.125], ["Ca", "4b", 0, 0.25, 0.375], ["O", "8e", 0, 0.25, 0.1351]], "relaxed_in": "r²SCAN", "starting_structure": "a calculated one from the Alexandria database"}, "ground_state": {"method": "r²SCAN", "program": "our DFT code", "energy_above_hull_meV_per_atom": 35, "magnetic_order": "none"}, "notes_on_the_results": {"notes": ["Aligned by the mean electrostatic potential, HSE06's valence-band top lies 0.73 eV below r²SCAN's, and its conduction-band bottom 0.35 eV above r²SCAN's, whose gap is 3.94 eV with the supercell's settings. Unless it is said below, a deep level stays put while those edges move, so its depth changes by that edge's shift.", "At a charge of 0, it has 6 O at 2.43 to 2.52 Å, where Sr had 6 O at 2.50 to 2.58 Å. At a charge of +1 the defect has the localised hole. 76% of its orbital is on one O, with 10% on another O, 5.0 Å away. The first O's 4 bonds to Ca, of 2.45 to 2.51 Å, lengthen by between 0.10 and 0.16 Å, and its 2 bonds to Sr, of 2.49 Å, lengthen by 0.08 Å.", "These energies put the crystal 35 meV per atom above its competing phases of other formulas, so it is taken as level with them, which narrows the chemical potentials' range or fixes them.", "The following capture's numbers are only for information, and aren't settled, since the energy of one of its two charges isn't. At a charge of +1 the defect can capture an electron from the conduction-band bottom, which frees 4.58 eV. The atoms then move, by 2.4 amu^½ Å in mass-weighted distance, and give 1.24 eV to phonons, so the emission peaks at 3.34 eV. Of that relaxation, 0.43 eV is the correction for the cell's size, mostly for the ions' polarisation beyond it. The motion and its forces are only those within the cell. By the forces that set off that motion, the phonons' mean energy is 46 meV, and so the Huang–Rhys factor is 27. That makes the band 0.56 eV wide at half its height in the cold, and 0.67 eV at 300 K. The two states' parabolas cross 2.2 eV up, which is the classical barrier to capture without light. Any error in HSE06's gap passes into these energies.", "A hole traps itself beside it by 0.43 eV, and in the perfect crystal by 0.45 eV, so the defect hardly binds it, and the energy and levels at a charge of +1 aren't counted.", "These numbers aren't settled, and are only for information. With the Fermi level at the valence-band top, the formation energy came out at 0.51 eV at a charge of +2 and −0.43 eV at +1. A localised carrier's energy is from an orbital of the distorted cell without it, and moves with its band edge from r²SCAN to HSE06. Counted from the valence-band top, the runs put the level (+1/0) at 0.43 eV.", "The remaining notes are on the crystal's structure and ground state.", "Another structure of this formula, one from Alexandria in space group R-3m, lies 6 meV per atom below the crystal."], "on_the_method": {"known_error": "This sort of defect wasn't checked systematically, but donors' levels deeper than 0.1 eV were 0.4 eV from measured ones on average, and anion vacancies' 0.6 eV; formation energies were 0.5 eV off for Schottky and Frenkel pairs, nearly all in halides, and a like calculation of neutral oxygen vacancies was 0.8 eV off."}}, "run_times": {"this_property": ["Our DFT code, r²SCAN single point (8 atoms, 75 k-points): 4 s on 4 vCPUs (AMD EPYC).", "Our DFT code, HSE06 single point with band energies (8 atoms, 75 k-points, bands at 1 k-point): 17 s on 16 vCPUs (AMD EPYC).", "Our DFT code, r²SCAN single point with band energies (8 atoms, 147 k-points, bands at 4 k-points): 5 s on 4 vCPUs (AMD EPYC).", "Our DFT code, r²SCAN DFPT Γ-point phonons, permittivity and Born charges with their ground state (8 atoms, 75 k-points, further k-points of its own for the field's response): 26 s on 4 vCPUs (AMD EPYC).", "pydefect, finite-size charge corrections, 18 runs: 2 to 5 s each on 4 vCPUs (AMD EPYC), summing to 48 s.", "Its runs, timed or not, include those on the perfect crystal, and any on an element, but not those behind its hull of competing phases."]}}